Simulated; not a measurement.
{"material": "amorphous SiO₂/largely crystalline HfO₂ with an oxide layer of 75% Ac and 25% Mg", "family": "dipole layers between amorphous silica and largely crystalline hafnia", "design": {"dopant": "Mg", "codopant": "Ac", "share": 75}, "added_cations_1e14_per_cm2": {"Ac": 5.44, "Mg": 1.81}, "method": "Learned potentials made this structure. NEP89 quenched the two films, and PET-MAD relaxed them, and then, with every mass set to 25 u, melted the middle of the stack at 5000 K, held it at 3200 K for 4.5 ps, cooled it to 1400 K in 9 ps and then to 100 K, and relaxed it. r²SCAN at 500 eV (PAW, Γ point, dipole correction) then relaxed it for up to 12 steps, towards 0.12 eV/Å. Atoms tagged 0 stayed where the potentials put them, and those tagged 2 moved as one body. The undoped stacks' and crystalline oxides' values were calculated beforehand in the DFT code, with the same PAW files. A threshold shift is the vacuum step of a blank, which is the same stack with a layer of HfO₂, less this stack's.", "check_against_measurements": "This method missed its check: for six elements, differences between mean shifts were 0.32 V off, where 0.25 was allowed and predicting no change gives 0.44. That supports a large change's direction, and not its size. The other quantities are unchecked. No measured shift was compared for Ac.", "limits": "There is no silicon channel, gate metal or fixed charge, and the layer was put at the interface by hand. The potentials have no explicit long-range electrostatics. PET-MAD's energies favour large dipoles more than r²SCAN's do, so it probably exaggerates differences between layers. The slab's free faces can set its gap. The melt's height is fixed by an assumed volume for each oxide, which the added thickness mostly repeats.", "note": "This is one small glass. Its step scatters from glass to glass by 0.6 to 1.2 V, depending on the layer, so only the mean of many is a prediction. A state's shares are as the DFT code divides it among the atoms, and another division would give other shares.", "zero_of_the_shifts": "The blank only adds HfO₂ to HfO₂, which should shift nothing, yet its vacuum step lies 0.26 ± 0.05 V from that of the stack with no layer, for an unknown cause. So the zero of these shifts is unsure by about that much, and those from the blank were mostly more negative than the measured ones.", "threshold_shift_of_all_cells_V": {"mean": -0.437, "standard_error": 0.076, "cells": 127, "mean_from_the_stack_with_no_layer": -0.168}, "r2SCAN": {"vacuum_step_hafnia_less_silica_eV": -0.675, "slab_gap_eV": 4.385, "highest_filled_state_shares": {"O": 0.94, "Si": 0.01, "Hf": 0.01, "Ac": 0.02, "Mg": 0.0}, "lowest_empty_state_shares": {"O": 0.61, "Si": 0.16, "Hf": 0.17, "Ac": 0.05, "Mg": 0.01}, "threshold_shift_V": -0.073, "largest_force_left_eV_per_angstrom": 0.782, "dopants": {"Ac": {"effective_coordination_number": 5.64, "oxygen_bond_angstrom": 2.542, "share_of_its_oxygens_on_Si": 0.36, "share_of_its_oxygens_on_Hf": 0.71}, "Mg": {"effective_coordination_number": 5.34, "oxygen_bond_angstrom": 2.096, "share_of_its_oxygens_on_Si": 0.78, "share_of_its_oxygens_on_Hf": 0.22}}, "Si_O_Si_bridges": 42, "oxygens_on_one_Si": 12, "O_O_bonds": 0}, "structure_from_the_learned_potentials": {"cell_angstrom": [10.5, 10.5, 29.0], "elements": "O Si Si O Si Si O O O O O O O O Si Si O Si O O Si O Si O O O O O O O O O Si Si Si Si O Si O O O O O O O O O Si Si Si O O Si O Si Si Si O O Si O Si O O O O O O O O Si O O O O Hf O Hf Hf O O Hf O O Hf O O O O O O O O O Hf O O O O Hf Hf O Hf Hf Hf O O Hf O Hf O O Hf Hf Hf O Hf O Hf Hf O Hf O O O O O O O O O O O O Hf O O Hf O O Hf Hf O O O O O O Ac Ac O O Ac O O Mg Ac Mg O Ac Ac O O", "tags": "0011110101001001111010101000011110000011100111111000010001011110000010012121122121112112222211121212122112222122222112121111111221211112222112121111111111111111111", "positions_angstrom": [[3.792, 8.636, 7.516], [7.759, 6.128, 5.783], [9.89, 1.055, 9.285], [4.991, 9.897, 12.347], [10.411, 8.777, 8.722], [1.746, 9.962, 10.725], [2.529, 9.743, 5.587], [4.16, 4.991, 9.708], [0.84, 8.974, 7.39], [9.582, 7.42, 8.698], [9.82, 1.981, 7.919], [0.315, 0.647, 5.899], [0.921, 8.712, 10.012], [5.934, 2.507, 5.493], [5.158, 8.145, 8.258], [8.848, 2.21, 11.921], [8.804, 4.922, 14.719], [3.115, 1.283, 8.921], [6.262, 5.247, 13.748], [5.305, 6.587, 7.875], [0.47, 0.512, 13.42], [7.894, 6.068, 7.394], [6.429, 6.559, 12.802], [7.062, 10.428, 5.447], [8.756, 3.856, 12.043], [6.581, 5.103, 5.335], [7.075, 1.338, 7.645], [5.059, 8.904, 5.21], [7.426, 7.683, 5.374], [5.184, 8.542, 9.82], [2.997, 8.565, 11.354], [6.351, 0.918, 10.302], [8.816, 5.358, 11.45], [0.003, 4.905, 5.922], [1.467, 10.311, 6.672], [2.9, 5.617, 5.716], [6.392, 8.9, 7.515], [5.436, 4.038, 5.8], [2.362, 4.399, 11.518], [5.11, 7.252, 12.108], [8.927, 1.8, 10.362], [0.161, 3.307, 5.769], [8.515, 2.015, 5.596], [7.42, 6.14, 11.567], [1.3, 10.085, 12.316], [0.773, 0.76, 10.078], [2.823, 2.773, 9.437], [9.996, 5.873, 14.261], [6.061, 1.138, 8.831], [7.073, 1.446, 6.027], [10.377, 5.223, 7.521], [4.625, 1.343, 8.224], [3.629, 8.592, 5.88], [9.108, 5.208, 9.856], [6.535, 8.962, 5.876], [9.963, 1.967, 6.299], [4.356, 5.309, 8.14], [1.728, 1.078, 14.293], [9.2, 5.596, 5.201], [3.496, 3.737, 10.568], [3.123, 0.162, 10.097], [4.636, 8.672, 11.374], [9.391, 10.05, 8.849], [1.372, 5.433, 5.248], [4.016, 4.548, 5.129], [2.956, 5.472, 7.342], [5.168, 4.098, 7.416], [2.117, 0.875, 7.746], [4.471, 2.906, 11.546], [3.246, 7.139, 5.309], [9.157, 5.873, 8.374], [7.535, 1.885, 12.788], [4.254, 7.559, 23.871], [9.255, 3.927, 18.072], [0.757, 10.373, 23.826], [5.966, 0.232, 19.674], [4.082, 1.09, 19.656], [0.756, 3.753, 22.336], [4.257, 9.005, 22.349], [2.271, 7.902, 15.465], [6.008, 5.168, 21.854], [4.52, 8.008, 18.429], [0.835, 4.006, 20.154], [3.666, 4.018, 15.925], [4.255, 3.752, 22.338], [1.035, 1.051, 19.153], [1.021, 5.364, 14.473], [6.008, 10.418, 21.864], [0.755, 5.118, 23.811], [7.754, 10.372, 23.825], [7.758, 5.119, 23.811], [2.506, 5.167, 21.855], [4.112, 4.015, 20.124], [6.361, 6.89, 18.794], [2.488, 10.279, 19.767], [7.753, 2.315, 23.867], [4.415, 9.191, 20.22], [7.753, 7.559, 23.869], [8.028, 1.379, 19.551], [6.005, 6.414, 23.441], [8.344, 8.883, 14.76], [4.254, 2.313, 23.869], [0.756, 9.006, 22.351], [7.572, 2.962, 18.351], [9.785, 0.193, 19.73], [2.507, 2.638, 22.054], [9.506, 7.892, 22.059], [7.756, 9.006, 22.35], [9.505, 10.418, 21.869], [3.067, 6.019, 15.771], [6.005, 7.892, 22.058], [2.505, 10.419, 21.867], [9.505, 6.413, 23.441], [9.504, 1.171, 23.45], [2.505, 6.414, 23.441], [4.037, 6.55, 19.741], [5.711, 5.282, 19.818], [0.756, 2.315, 23.866], [7.832, 8.303, 18.455], [6.005, 1.167, 23.448], [6.008, 9.399, 18.164], [2.281, 5.452, 19.761], [2.236, 5.638, 17.705], [6.044, 1.571, 17.95], [7.657, 4.22, 20.127], [7.798, 7.992, 16.454], [2.71, 8.953, 18.215], [9.505, 2.64, 22.055], [4.26, 10.371, 23.823], [3.503, 5.759, 13.861], [4.257, 5.118, 23.811], [5.957, 4.246, 18.116], [9.475, 9.544, 18.128], [0.724, 9.275, 20.282], [5.994, 1.333, 15.782], [9.506, 5.167, 21.854], [6.004, 2.639, 22.055], [7.754, 3.754, 22.336], [2.506, 7.893, 22.059], [4.076, 0.783, 16.341], [9.641, 5.114, 19.657], [2.506, 1.169, 23.449], [7.728, 9.328, 20.215], [0.756, 7.559, 23.87], [9.912, 6.065, 12.487], [7.1, 3.031, 15.934], [0.694, 6.559, 19.714], [9.918, 10.08, 14.205], [1.988, 6.563, 12.329], [3.153, 3.236, 13.751], [7.175, 7.722, 13.672], [5.012, 1.684, 14.045], [0.634, 7.778, 17.469], [7.053, 10.327, 15.226], [4.654, 6.944, 16.624], [7.528, 3.611, 13.929], [3.456, 9.853, 14.588], [5.701, 1.294, 12.144], [8.989, 6.659, 18.501], [3.687, 2.695, 17.931], [6.864, 5.709, 16.194], [9.856, 7.356, 14.897], [10.213, 1.76, 12.688]]}, "structure_after_r2SCAN": {"cell_angstrom": [10.5, 10.5, 29.0], "elements": "O Si Si O Si Si O O O O O O O O Si Si O Si O O Si O Si O O O O O O O O O Si Si Si Si O Si O O O O O O O O O Si Si Si O O Si O Si Si Si O O Si O Si O O O O O O O O Si O O O O Hf O Hf Hf O O Hf O O Hf O O O O O O O O O Hf O O O O Hf Hf O Hf Hf Hf O O Hf O Hf O O Hf Hf Hf O Hf O Hf Hf O Hf O O O O O O O O O O O O Hf O O Hf O O Hf Hf O O O O O O Ac Ac O O Ac O O Mg Ac Mg O Ac Ac O O", "tags": "0011110101001001111010101000011110000011100111111000010001011110000010012121122121112112222211121212122112222122222112121111111221211112222112121111111111111111111", "positions_angstrom": [[3.792, 8.636, 7.516], [7.759, 6.128, 5.783], [9.824, 1.05, 9.266], [4.845, 9.963, 12.308], [10.374, 8.799, 8.703], [1.672, 10.018, 10.738], [2.529, 9.743, 5.587], [4.132, 5.021, 9.699], [0.84, 8.974, 7.39], [9.598, 7.406, 8.708], [9.82, 1.981, 7.919], [0.315, 0.647, 5.899], [0.838, 8.746, 10.014], [5.934, 2.507, 5.493], [5.158, 8.145, 8.258], [8.744, 2.219, 11.842], [8.362, 5.101, 14.446], [3.104, 1.317, 8.908], [5.841, 5.246, 13.396], [5.305, 6.587, 7.875], [0.292, 0.631, 13.345], [7.894, 6.068, 7.394], [6.156, 6.568, 12.534], [7.062, 10.428, 5.447], [8.415, 3.84, 11.912], [6.581, 5.103, 5.335], [7.075, 1.338, 7.645], [5.059, 8.904, 5.21], [7.426, 7.683, 5.374], [5.116, 8.679, 9.763], [2.844, 8.692, 11.279], [6.34, 0.822, 10.286], [8.577, 5.331, 11.347], [0.003, 4.905, 5.922], [1.467, 10.311, 6.672], [2.9, 5.617, 5.716], [6.392, 8.9, 7.515], [5.436, 4.038, 5.8], [2.305, 4.356, 11.433], [4.877, 7.277, 11.834], [8.829, 1.812, 10.276], [0.161, 3.307, 5.769], [8.515, 2.015, 5.596], [7.229, 6.203, 11.35], [1.15, 10.135, 12.296], [0.706, 0.773, 10.038], [2.793, 2.835, 9.292], [9.602, 6.019, 14.083], [6.057, 1.089, 8.824], [7.073, 1.446, 6.027], [10.377, 5.223, 7.521], [4.625, 1.343, 8.224], [3.629, 8.592, 5.88], [9.027, 5.15, 9.795], [6.535, 8.962, 5.876], [9.963, 1.967, 6.299], [4.356, 5.309, 8.14], [1.518, 1.178, 14.249], [9.2, 5.596, 5.201], [3.444, 3.731, 10.481], [3.056, 0.25, 10.121], [4.487, 8.773, 11.294], [9.332, 10.048, 8.784], [1.372, 5.433, 5.248], [4.016, 4.548, 5.129], [2.956, 5.472, 7.342], [5.168, 4.098, 7.416], [2.117, 0.875, 7.746], [4.439, 2.853, 11.377], [3.246, 7.139, 5.309], [9.157, 5.873, 8.374], [7.531, 1.716, 12.728], [3.761, 8.109, 23.545], [8.753, 4.75, 17.698], [0.264, 10.923, 23.5], [5.386, 0.684, 19.377], [3.558, 1.6, 19.34], [0.263, 4.303, 22.01], [3.764, 9.555, 22.023], [1.616, 8.164, 15.296], [5.515, 5.718, 21.529], [3.994, 8.456, 18.076], [0.315, 4.509, 19.898], [3.728, 4.608, 15.623], [3.762, 4.302, 22.012], [0.566, 1.53, 18.781], [0.618, 5.565, 14.474], [5.515, 10.968, 21.539], [0.262, 5.669, 23.485], [7.26, 10.922, 23.5], [7.265, 5.67, 23.485], [2.013, 5.717, 21.529], [3.691, 4.51, 19.83], [5.822, 7.344, 18.32], [1.981, 10.784, 19.401], [7.26, 2.865, 23.541], [3.909, 9.68, 19.881], [7.26, 8.11, 23.544], [7.871, 2.052, 19.178], [5.512, 6.965, 23.115], [7.968, 9.06, 14.45], [3.761, 2.863, 23.543], [0.263, 9.556, 22.026], [7.248, 3.476, 17.944], [9.323, 0.698, 19.363], [2.013, 3.188, 21.728], [9.013, 8.442, 21.734], [7.263, 9.556, 22.024], [9.011, 10.969, 21.544], [2.441, 6.311, 15.486], [5.512, 8.442, 21.732], [2.012, 10.969, 21.541], [9.012, 6.963, 23.115], [9.011, 1.721, 23.124], [2.012, 6.964, 23.115], [3.546, 7.012, 19.361], [5.294, 5.756, 19.456], [0.263, 2.865, 23.54], [7.295, 8.826, 18.126], [5.512, 1.717, 23.122], [5.449, 9.89, 17.774], [1.855, 5.809, 19.405], [1.902, 5.606, 17.4], [5.676, 1.992, 17.794], [7.19, 4.77, 19.847], [7.582, 8.216, 16.214], [2.243, 9.509, 17.798], [9.012, 3.19, 21.73], [3.767, 10.921, 23.497], [3.08, 6.173, 13.614], [3.764, 5.668, 23.486], [5.532, 4.67, 17.795], [8.918, 10.092, 17.752], [0.261, 9.752, 19.946], [5.802, 1.538, 15.669], [9.013, 5.717, 21.528], [5.511, 3.189, 21.729], [7.261, 4.304, 22.011], [2.013, 8.443, 21.733], [3.841, 1.376, 15.863], [9.159, 5.699, 19.383], [2.012, 1.72, 23.123], [7.169, 9.929, 19.866], [0.263, 8.109, 23.544], [9.704, 6.048, 12.304], [7.067, 3.141, 15.907], [0.359, 7.016, 19.208], [9.587, 10.292, 14.034], [1.678, 6.596, 11.905], [3.238, 3.396, 13.642], [6.781, 7.731, 13.508], [5.353, 2.331, 13.899], [0.059, 8.321, 17.188], [6.533, 10.371, 14.969], [4.031, 7.586, 16.203], [7.128, 3.576, 13.814], [3.156, 9.827, 14.581], [5.686, 1.319, 12.11], [8.458, 7.425, 18.733], [3.342, 3.231, 17.567], [6.142, 6.101, 15.77], [9.43, 7.568, 14.502], [10.177, 1.912, 12.533]]}, "run_times": ["melt and quench of 2 cells with the learned potential PET-MAD, 64 runs (163 atoms): 2,132 to 4,833 s each on 4 vCPUs (AMD EPYC, Intel Xeon).", "r²SCAN relaxation, 127 runs (163 atoms): 269 to 2,180 s each on 16 vCPUs (AMD EPYC, Intel Xeon).", "HSE06 single point, 4 runs (163 atoms): 701 to 1,604 s each on 16 vCPUs (AMD EPYC, Intel Xeon)."]}